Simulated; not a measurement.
{"series": "Ni in place of C at the dislocations of diamond", "what_changes": "the dislocation", "about": "These values are gathered from the members' own records, and the series may have further members that aren't given here. A pair of members is compared in the methods that have both. The methods disagree on it if two put it in opposite orders, each by more than any stated margin, and it's otherwise too close to tell if one is within that margin. Signs are counted likewise. A percentage is null where the mean size is within the margin. Agreement between methods doesn't show that they're right.", "quantities": [{"quantity": "the binding energy at the best place found, with the Fermi level at mid-gap unless a note says otherwise, in eV (positive for attraction)", "methods_and_checks": ["Plane-wave PAW DFT, on periodic arrays of dislocations 1 to 4 nm apart. r²SCAN relaxed the structures, and the other methods are single points. This kind of calculation missed its small check against measurements. In Si, r²SCAN binds neutral O 44% and neutral B 90% more strongly than measured, and neutral Au 53% more weakly, though measurements average over sites. A weaker check of sites, mostly against images of nitride alloys, passed with 9 of 10: in eight cases in GaN, AlN and diamond (four from one experiment) r²SCAN puts the solute on the observed side of the core, as its size alone would, and in GaN it picks the dislocation that gathers more Al, but not the one that gathers more Mg. Binding energies in other hosts, and the charge levels, are unchecked."], "members": [{"member": "30° Shockley partial", "note": "Its charge is −1 at the core and −1 in the perfect crystal.", "r²SCAN": 3.2, "HSE06": 3.22, "dielectric-dependent r²SCAN hybrid": 3.19}, {"member": "90° Shockley partial (double period)", "note": "Its charge is 0 at the core and −1 in the perfect crystal.", "r²SCAN": 3.79, "HSE06": 3.75, "dielectric-dependent r²SCAN hybrid": 3.64}, {"member": "Frank partial of interstitial type", "note": "Its charge is 0 at the core and −1 in the perfect crystal.", "r²SCAN": 6.06, "HSE06": 6.17, "dielectric-dependent r²SCAN hybrid": 6.03}, {"member": "perfect 60° dislocation (glide set)", "note": "Its charge is −1 at the core and −1 in the perfect crystal.", "r²SCAN": 5.7, "HSE06": 5.44, "dielectric-dependent r²SCAN hybrid": 5.59}, {"member": "Lomer edge dislocation", "note": "Its charge is −1 at the core and −1 in the perfect crystal. Its record lists doubts.", "r²SCAN": 5.96, "HSE06": 6.09, "dielectric-dependent r²SCAN hybrid": 6.06}], "agreement": {"margin": 0.03, "all methods": {"on_each_member's_sign": {"agree": 5, "disagree": 0}, "on_each_pair's_order": {"agree": 9, "disagree": 0, "too_close_to_tell": 1}}, "HSE06 against r²SCAN": {"on_each_member's_sign": {"agree": 5, "disagree": 0}, "on_each_pair's_order": {"agree": 10, "disagree": 0}, "mean_difference": -0.008, "mean_absolute_difference_as_percent_of_the_mean_size": 2.3, "mean_absolute_difference_in_changes_between_members_as_percent_of_their_mean_size": 11.8}, "dielectric-dependent r²SCAN hybrid against r²SCAN": {"on_each_member's_sign": {"agree": 5, "disagree": 0}, "on_each_pair's_order": {"agree": 9, "disagree": 0, "too_close_to_tell": 1}, "mean_difference": -0.04, "mean_absolute_difference_as_percent_of_the_mean_size": 1.6, "mean_absolute_difference_in_changes_between_members_as_percent_of_their_mean_size": 7.6}}}]}